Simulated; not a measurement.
{"formula": "V6O11F", "space_group": "P1", "property": "refractive index and optical absorption", "method": {"name": "r²SCAN+U by independent particles, moved to HSE06's gap, without excitons, local fields, phonons or spin–orbit coupling", "program": "dft", "known_error": "We have no test on magnets, and in our tests on 54 other crystals with direct gaps over 1.2 eV, it missed the refractive index measured below the gap by 3% on average."}, "notes": ["HSE06 can hold up moments and open a false gap in a compound that is really a metal, as many with one d electron or a mixed valence are.", "The onsets share the error of HSE06's gap. In our tests on seven magnetic oxides of Ti or V, HSE06's gap was 0.9 to 2.2 eV wider than the measured one.", "The remaining notes are on the crystal's structure and ground state.", "In our tests on oxides, the gap in r²SCAN with a U missed measured ones by 0.5 eV on average, and was about as often too wide as too narrow.", "r²SCAN+U can choose the wrong magnetic order, or give one to a crystal that really has none."], "caution": "Some of these results are doubtful; see the notes after them.", "values": {"refractive_index_at_long_wavelengths": 2.7, "electronic_permittivity": 7.32, "refractive_index_at_589_nm": 3.0, "refractive_index_at_589_nm_by_polarisation": {"at 48° from b": 2.72, "at 44° from c": 3.0, "at 43° from b": 3.26}, "birefringence_at_long_wavelengths": 0.207, "birefringence_at_589_nm": 0.545, "abbe_number": null, "onset_of_direct_absorption_at_1_per_μm_eV": 1.73, "onset_above_band_gap_eV": 0.29, "onset_of_direct_absorption_at_10_per_μm_eV": 1.76, "direct_absorption_at_589_nm_per_μm": 14, "efficiency_of_an_ideal_solar_cell_0.5_μm_thick_by_direct_absorption_percent": 22.7}, "structure": {"cell": {"a": 4.498, "b": 5.392, "c": 7.488, "alpha": 86.65, "beta": 88.87, "gamma": 88.62}, "sites": [["V", "1a", 0, 0, 0], ["V", "1a", 0.0399, 0.6942, 0.3515], ["V", "1a", 0.0587, 0.3705, 0.6888], ["V", "1a", 0.5145, 0.191, 0.3235], ["V", "1a", 0.5199, 0.8444, 0.6759], ["V", "1a", 0.5252, 0.5064, 0.025], ["O", "1a", 0.2267, 0.7171, 0.1027], ["O", "1a", 0.2293, 0.3707, 0.448], ["O", "1a", 0.2124, 0.0518, 0.7769], ["O", "1a", 0.317, 0.2164, 0.1085], ["O", "1a", 0.3196, 0.8753, 0.4381], ["O", "1a", 0.3254, 0.5494, 0.7788], ["O", "1a", 0.7247, 0.8179, 0.9143], ["O", "1a", 0.7273, 0.4779, 0.2417], ["O", "1a", 0.8167, 0.9783, 0.2506], ["O", "1a", 0.8283, 0.6403, 0.5734], ["O", "1a", 0.8161, 0.3203, 0.9043], ["F", "1a", 0.7237, 0.1499, 0.5741]], "relaxed_in": "r²SCAN+U (U = 1 eV on V)", "starting_structure": "a calculated one from the Alexandria database"}, "ground_state": {"method": "r²SCAN+U", "program": "dft", "energy_above_hull_meV_per_atom": 7, "magnetic_order": "antiferromagnetic", "kind_of_order_is_decided_in_this_method": false}, "notes_on_the_results": {"notes": ["Every transition is moved up by 1.04 eV, which makes the least direct gap 1.73 eV, as in HSE06. The band gap in HSE06 is 1.44 eV, and without phonons nothing is absorbed between the two. The calculated cell, of 36 atoms, is nearly 6 copies of a smaller one, whose bands it folds together, so the least direct gap here may be an indirect gap of that smaller cell.", "The transition across r²SCAN+U's least direct gap is weak: its Kane energy 2|p|²/m is 0.04 eV, as a mean over polarisations. No transition at that point up to 3.0 eV higher has a mean Kane energy of 1 eV. But absorption is strong just above that gap, so the transition across the least direct gap doesn't describe the edge.", "The polarisations' onsets lie close together: their spread, from where one reaches 1 per μm to where all do, is 0.03 eV.", "Up to 9 eV, the mean ε₂, smoothed by 0.1 eV, has peaks of 4.0 at 2.6 eV and 7.6 at 4.9 eV.", "Light of 589 nm lies above the direct gap, so the index there is the real part of a complex one, which we haven't tested and which can change fast with the wavelength. The mean index rises by 0.0021 from 656 to 486 nm, for an Abbe number of 945.0, which doesn't count, since the crystal absorbs at or near those wavelengths.", "Sunlight (AM1.5G) offers 31.2 mA/cm² above the band gap of 1.44 eV, of which a film 500 nm thick on a mirror, with no reflection at its front, absorbs 21.7 by direct transitions. With only the radiative loss of a perfect absorber with that gap, a film's efficiency would be 22.7%. That is as uncertain as the absorption near the edge.", "The shift exceeds the gap that it corrects, so the strength of the absorption near the edge is uncertain. Where that absorption is strong, the index is uncertain too, even at long wavelengths. In a magnet one shift for all transitions is crude, and those within an ion's own shell, which colour many such crystals, are missing."]}, "run_times": {"this_property": ["HSE06 single point with band energies (36 atoms, 24 k-points, bands at 8 k-points, spin-polarised): 3.2 min on 16 vCPUs (AMD EPYC).", "r²SCAN+U single point with independent-particle optics (36 atoms, 112 k-points, 56-point k-mesh for the optics, 299 bands, k·p interpolation between the k-points, spin-polarised): 3.6 min on 16 vCPUs (AMD EPYC).", "r²SCAN+U single point with independent-particle optics (36 atoms, 112 k-points, 1 k-point for the optics, 104 empty bands, spin-polarised): 3.5 min on 16 vCPUs (AMD EPYC).", "Together these used 2.8 vCPU-hours."]}}